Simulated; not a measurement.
{"material": "amorphous Sb₂₃Ge₇Se₄₆Te₂₄", "family": "selector and phase-change alloys", "design": {"base": "Se", "second": "Te", "second_percent": 24, "third": "Ge", "third_percent": 7, "fourth": "Sb", "fourth_percent": 23}, "nominal_atomic_percent": {"Ge": 7.0, "Sb": 23.0, "Se": 46.0, "Te": 24.0}, "method": "A learned potential (a NEP) cooled 6 melts of about 100 atoms (starting temperature 1200 K) at 0.7 K/ps, under 0.3 GPa, and another, PET-MAD, annealed them. r²SCAN+rVV10 then relaxed each glass's atoms and volume at 0 K. The melts were cooled under a load, which was chosen to bring six trial glasses near their measured densities. So fast a quench leaves more disorder than a real glass has, and the composition may really crystallise or unmix. The cells were relaxed in r²SCAN+rVV10 at one k-point, without spin, first by VASP and then more tightly by our DFT code, which moved a cell's atoms by up to 1.67 Å. The density, the neighbours, the spectrum and HSE06's levels are our DFT code's, of the cells as it left them. The moduli, the formation energy and any dielectric constant are VASP's, of the cells as VASP had left them. A cell counts as relaxed if no force is over 0.15 eV/Å. A learned potential proposes how the ions follow a strain or a field, and directions in which it slides are pinned. That can leave one cell's modulus a fifth too high. The moduli are Voigt's averages, an upper bound. Neighbours are counted within 0.4 Å of the sum of their covalent radii but not across four-membered rings, and their means are over the atoms. The mean bond length averages each kind of bond's median. The formation energy is from the elements' crystals and molecules, whose runs had their own cutoff and k-meshes, with no correction. The electrons' responses are plain r²SCAN's. The spectrum is our DFT code's, of independent electrons on a 2×2×2 mesh, with the empty bands raised by HSE06's shift. Tauc's line is fitted where α is 100,000 to 400,000 per cm. The index is at 1550 nm, from that spectrum alone. The index leaves out the defects' absorption, below the Tauc gap or under 0.25 eV in r²SCAN. From that cut up to the foot of the range of Tauc's fit, or to 0.2 eV above the cut if that is higher, ε₂ is capped by a curve of Tauc's form, (1 − cut/E)², which is scaled to meet the spectrum there, so that ε₂ falls to zero with no step. That shape is a choice. The index's standard error holds the cut and the cap still. A nearly gapless cell's index can be a fifth from the others'. The gap between a cell's HSE06 levels is left out where its gap at Γ in r²SCAN+rVV10 is under 0.25 eV, as such a cell may have a lower state with spin. In plain r²SCAN the mean gap of the cells whose HSE06 gaps are given is 0.60 eV at Γ, but 0.38 eV on the spectrum's mesh, so a gap at Γ can overstate a cell's band gap.", "check_against_measurements": {"summary": "Against measurements on chalcogenide films and glasses, this method's mean error, and its root-mean-square error in a change, were: density 3% low and 4% (32 cases, and 1 with no value); Young's modulus 14% low and 20% (32 cases); index 7% high and 11% (18 cases); dielectric constant κ 4% high and 24% (8 cases, and 2 with no value); Tauc gap 22% low and 29% (27 cases). Over amorphous materials of all sorts, they were 1% high and 2% for 50 bond lengths, and 1% high and 13% for 53 coordination numbers. Between like materials the Tauc gap did no better than predicting no change. There were too few cases to judge dielectric constant κ. No formation energy or thermal conductivity was compared. The check didn't have the cap on the spectrum, or our DFT code's relaxation, spectra and levels, so the errors with those are untested.", "properties": {"density": {"bar": "met", "least_change_taken_as_resolved": "10%"}, "Young's modulus": {"bar": "missed, with an error in a change of 20%, against a bar of 13% and 44% for predicting no change", "least_change_taken_as_resolved": "22%"}, "refractive index": {"bar": "missed, with an error in a change of 11%, against a bar of 3.5% and 22% for predicting no change", "least_change_taken_as_resolved": "13%"}, "mean bond length": {"bar": "missed, with an error in a change of 2.7% among films, against a bar of 2% and 22% for predicting no change", "least_change_taken_as_resolved": "4%"}, "mean coordination number": {"bar": "missed, with an error in a change of 13% (15% among films), against a bar of 10% and 69% for predicting no change", "least_change_taken_as_resolved": "17%"}}, "failed": {"Tauc gap, between like materials": "an error in a change of 29%, against a bar of 9% and 24% for predicting no change"}}, "density_g_per_cm3": {"mean": 5.225, "standard_error": 0.015, "cells": 6}, "youngs_modulus_gpa": null, "refractive_index": {"mean": 3.423, "standard_error": 0.014, "cells": 6}, "tauc_gap_ev": {"mean": 1.072, "standard_error": 0.039, "cells": 6}, "mean_coordination": {"mean": 2.503, "standard_error": 0.029, "cells": 6}, "mean_bond_length_angstrom": {"mean": 2.626, "standard_error": 0.004, "cells": 6}, "formation_energy_ev_per_atom": {"mean": -0.105, "standard_error": 0.003, "cells": 6}, "reuss_lower_bound_on_youngs_modulus_gpa": null, "neighbours": {"Ge": {"Se": {"number": 3.476, "median_distance_angstrom": 2.38}, "Te": {"number": 0.524, "median_distance_angstrom": 2.607}}, "Sb": {"Se": {"number": 2.659, "median_distance_angstrom": 2.638}, "Te": {"number": 0.587, "median_distance_angstrom": 2.884}}, "Se": {"Ge": {"number": 0.529, "median_distance_angstrom": 2.38}, "Sb": {"number": 1.33, "median_distance_angstrom": 2.638}, "Te": {"number": 0.221, "median_distance_angstrom": 2.577}}, "Te": {"Ge": {"number": 0.153, "median_distance_angstrom": 2.607}, "Sb": {"number": 0.562, "median_distance_angstrom": 2.884}, "Se": {"number": 0.424, "median_distance_angstrom": 2.577}, "Te": {"number": 1.028, "median_distance_angstrom": 2.809}}}, "spectrum": {"note": "Near and below the gap it includes the defect states that so fast a quench leaves. There one cell's transition can dominate, and so coarse a mesh can exaggerate it. Points that those lowest transitions dominate are left out.", "photon_energy_ev": [0.1, 1.1, 1.6, 2.1, 2.6, 3.1, 3.6, 4.1], "epsilon_2": [0.0, 1.836, 4.097, 8.251, 12.04, 13.479, 13.135, 11.71]}, "each_cells_hse06_gap_between_levels_at_gamma_ev": [0.657, null, 1.094, null, 1.232, 0.513], "hse06_shift_of_the_spectrum_ev": 0.34, "each_cells_refractive_index": [3.403, 3.469, 3.46, 3.401, 3.414, 3.391], "notes_on_the_results": {"why_null": "Values of youngs_modulus_gpa and reuss_lower_bound_on_youngs_modulus_gpa that aren't known to be sound are left out.", "remarks": ["Cell 1 gave no response to a field. As VASP had left it, its gap in r²SCAN is under 0.25 eV on the spectrum's finer mesh, which is too narrow for a finite field, and its response is left out.", "Cell 2 gave no response to a field. As VASP had left it, its gap in r²SCAN is under 0.25 eV, which is too narrow for a finite field.", "Cell 3 gave no response to a field. As VASP had left it, its Born charges missed their sum rule by over 0.1 e an atom, as a stalled run's can, and it is left out.", "Cell 4 gave no response to a field. As VASP had left it, its gap in r²SCAN is under 0.25 eV, which is too narrow for a finite field.", "HSE06's highest filled and lowest empty levels at Γ may be a defect's.", "HSE06's shift is how much further apart it puts the six levels on each side of the gap, on average, than r²SCAN does.", "Tauc's line is fitted to the cells' mean r²SCAN spectrum of independent electrons, raised by HSE06's shift, where α is 100,000 to 400,000 cm⁻¹.", "The cells that have a spectrum have a mean density of 5.225 g/cm³.", "The index depends on the place and the shape of its cut. With a linear ramp from 0.2 eV below the cut to 0.2 eV above it, in place of the cap, it would be 3.495."]}, "run_times": ["melt and quench on a learned NEP in LAMMPS, and an anneal on PET-MAD-S 1.6, 6 runs (96 to 104 atoms): 781 to 891 s each on 4 vCPUs (AMD EPYC).", "r²SCAN+rVV10 relaxation in our DFT code, 6 runs (96 to 104 atoms): 101 to 492 s each on 8 vCPUs (AMD EPYC, Intel Xeon).", "r²SCAN optical spectrum and HSE06 levels in our DFT code, 6 runs (96 to 104 atoms): 143 to 262 s each on 16 vCPUs (AMD EPYC, Intel Xeon)."]}